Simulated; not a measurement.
{"material": "amorphous Nb₄₈Hf₃₀Ta₁₄Ti₈ oxide", "nominal_atomic_percent": {"Hf": 9.06, "Nb": 14.5, "O": 69.79, "Ta": 4.23, "Ti": 2.42}, "how_its_cells_were_made": "The learned potential PET-MAD-S 1.6 cooled 6 melts of about 98 atoms (starting temperature 4000 to 4500 K) at 88 to 99 K/ps, with its pressure corrected to DFT's, to 45% of their starting temperature, and then to 300 K in a few ps. VASP, in r²SCAN+rVV10 without spin, then relaxed each glass's atoms and volume at 0 K. Springs kept the hot anions from pairing. So fast a quench leaves more disorder than a real glass has, and the composition may really crystallise or unmix.", "cell": "Number 5 of 6. One cell's values scatter about the glass's.", "atoms_in_the_cell": {"Hf": 9, "Nb": 14, "O": 67, "Ta": 4, "Ti": 2}, "structure": {"method": "A learned potential's quench, last relaxed in r²SCAN+rVV10 by our DFT code.", "cubic_cell_side_angstrom": 10.838, "positions_angstrom": {"Hf": [[8.55, 3.3, 0.45], [7.25, 8.36, 7.51], [6.75, 9.5, 4.18], [0.62, 9.52, 8.93], [9.59, 6.32, 9.89], [8.61, 1.34, 3.17], [0.46, 5.3, 6.52], [2.79, 1.19, 10.82], [10.43, 0.33, 5.53]], "Nb": [[4.98, 4.39, 0.32], [9.09, 6.71, 4.55], [2.16, 2.54, 7.11], [4.65, 6.54, 5.74], [3.91, 1.36, 4.2], [7.11, 4.16, 5.29], [3.83, 9.29, 9.01], [1.41, 8.41, 6.08], [9.32, 3.33, 7.98], [1.2, 4.55, 0.45], [10.42, 3.95, 3.67], [6.64, 5.41, 8.65], [5.49, 1.9, 9.06], [4.2, 9.35, 1.63]], "O": [[7.91, 10.25, 8.28], [3.54, 5.81, 4.33], [9.51, 4.78, 5.41], [10.36, 0.32, 3.38], [1.0, 3.59, 2.41], [0.14, 7.01, 5.33], [2.47, 0.34, 3.88], [1.57, 2.84, 10.81], [6.01, 1.51, 7.28], [8.07, 9.7, 0.07], [7.86, 7.04, 8.96], [0.84, 5.7, 9.76], [1.29, 6.92, 7.48], [5.42, 0.28, 4.13], [9.04, 1.58, 7.05], [4.08, 0.35, 1.46], [3.6, 2.16, 5.89], [1.19, 1.12, 6.41], [6.42, 6.4, 7.02], [5.62, 8.8, 2.62], [0.19, 3.25, 7.17], [9.02, 3.31, 2.47], [10.74, 9.64, 7.01], [4.31, 4.88, 1.92], [4.02, 6.32, 7.58], [4.59, 8.77, 10.78], [8.51, 7.76, 6.05], [10.56, 9.1, 1.71], [8.32, 8.1, 3.42], [2.22, 4.51, 7.43], [6.58, 9.81, 6.2], [3.56, 2.9, 3.19], [5.66, 5.95, 10.16], [3.12, 4.93, 10.29], [2.83, 1.95, 8.67], [7.56, 3.94, 7.18], [2.4, 9.39, 7.6], [2.2, 10.3, 10.0], [10.08, 4.7, 0.45], [9.58, 2.53, 9.59], [8.37, 0.11, 5.05], [10.45, 8.04, 9.61], [3.07, 7.88, 5.58], [5.44, 3.83, 8.85], [4.43, 2.54, 10.78], [7.8, 10.37, 2.61], [1.31, 4.41, 4.73], [10.04, 2.3, 4.59], [5.72, 7.76, 4.96], [1.97, 5.72, 1.79], [7.24, 2.58, 4.37], [9.87, 5.3, 7.98], [8.7, 7.1, 0.78], [5.35, 4.59, 5.52], [7.49, 5.66, 4.23], [1.43, 0.61, 1.41], [8.12, 4.57, 9.57], [7.13, 1.72, 9.82], [4.55, 0.27, 9.45], [6.68, 3.84, 0.87], [2.48, 8.89, 2.28], [10.08, 5.79, 3.15], [8.73, 1.33, 0.98], [2.7, 7.75, 9.54], [10.31, 0.07, 9.68], [0.78, 9.53, 4.65], [5.28, 8.66, 8.12]], "Ta": [[8.75, 8.76, 1.58], [2.6, 6.04, 8.81], [1.07, 10.18, 2.66], [2.7, 4.63, 3.18]], "Ti": [[8.63, 0.36, 10.11], [7.48, 0.49, 6.82]]}}, "density": {"method": "The volume that VASP's r²SCAN+rVV10 gave after the learned potential's quench.", "known_error": "It was 4% from the measured density (root mean square) in 45 oxide glasses and dense films.", "g_per_cm3": 6.26}, "thermal_conductivity": {"method": "Calculated by the harmonic theory of Allen and Feldman, in r²SCAN+rVV10 without spin, by our plane-wave PAW DFT code. That relaxed the cell's atoms again at its volume, to 0.003 eV/Å, and found its force constants by perturbation theory, at 500 eV and Γ. They were interpolated to 4×4×4 wavevectors, with the long-ranged forces of the Born charges. A mode's diffusivity sums its couplings to the others by the heat flux, and we gave that sum's delta function a Gaussian's standard deviation of 1.1 meV, which is four spacings of the lower half of the modes. The modes have Bose–Einstein statistics, and the structure is frozen at every temperature. Anharmonicity, the long free paths of sound waves, any electrons' heat and a film's interfaces are left out.", "known_error": "It usually reads low, and it failed its check on films. For about 55 bulk oxide glasses at room temperature, it gave a median 0.8 of the measured value, and 0.65 to 1.1 for eight in ten. About a quarter of those were measured as diffusivities, which we multiplied by our own heat capacities. For 19 oxide and nitride films the median was 0.8 too, but that range was 0.5 to 1.6, and it predicted the changes between one laboratory's films no better than assuming none. In–Zn and In–Ga–Zn oxides read 0.45 to 0.75, and no oxide of Hf or Zr could be checked. Other temperatures are nearly unchecked, and the cold values can be much lower still, as Si₃N₄'s was at 100 K.", "cautions": ["Some of these results are doubtful; see the notes after them."], "at_300_k_w_per_m_k": 0.793, "along_x_y_and_z_at_300_k_w_per_m_k": [0.785, 0.804, 0.789], "by_temperature_w_per_m_k": {"100 K": 0.396, "150 K": 0.544, "200 K": 0.653, "250 K": 0.733, "300 K": 0.793, "400 K": 0.871, "500 K": 0.917, "600 K": 0.945}, "notes_on_the_results": {"cautions": ["In this cell, some interpolated modes away from Γ are imaginary, and are left out."]}}, "dielectric_response": {"method": "Perturbation theory in r²SCAN+rVV10 by our DFT code, on a shifted 2×2×2 mesh, with the ions' part from the harmonic modes at Γ. One soft mode can dominate that part in a cell.", "known_error": "These weren't themselves checked against measurements. In 356 oxide cells both constants were a median 2% above those of a method in VASP, whose static constant erred by about 25% against measured oxides. That one was 1.6 to 1.8 times too high for five of nine films with much La or Zr, and only 0.4 to 0.6 of the four highest measured constants, those of Nb₂O₅, SrTa₂O₆, LaLuO₃ and a bismuth borate.", "electronic_dielectric_constant": 4.58, "static_dielectric_constant": 22.7, "mean_born_charges_e": {"Hf": 5.5, "Nb": 5.88, "O": -2.51, "Ta": 6.59, "Ti": 4.88}}, "run_times": ["r²SCAN+rVV10 relaxation, perturbation theory with a field and Allen–Feldman sums in our DFT code (96 atoms): 564 s on 16 vCPUs (AMD EPYC)."]}